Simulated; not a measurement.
{"formula": "Ba2PdAu", "space_group": "P4/mmm", "property": "relaxed structure and formation energy", "method": {"name": "r²SCAN", "program": "our DFT code", "known_error": "On alloys and other crystals with few anions or none in our tests, it missed measured formation enthalpies by 0.05 eV per atom and volumes by 1.5% on average. Its competing phases and elements may have used any of our builds. Put on one zero, their energies agreed within 0.13 meV per atom in nine of ten, but about one magnetic run in fifty ended in another state."}, "notes": ["A learned potential took the relaxation's first steps, and DFT finished it. No distortion of lower symmetry was looked for, except any that an order of spins or orbitals brings, so the crystal may be unstable against one.", "The values with spin–orbit coupling rest on a further run, with no atom moved. All the others leave it out. In our tests on six compounds, our DFT code and VASP differed by 0.01 eV per atom on average in the coupling's effect on the formation energy.", "The hull is built from a list of measured and predicted phases of these elements, in the same method. Most of those were relaxed by a learned potential and then loosely by DFT, which in a few left the potential's cell as it was.", "In our tests the cohesive energies of 22 transition metals missed by 0.4 eV per atom on average, and a compound carries its elements' errors in proportion.", "The states at the Fermi level are averaged over about 0.1 eV.", "The formation energy is relative to bcc Ba, fcc Pd (ferromagnetic in r²SCAN, unlike the real metal; the moments lower that metal by about 10 meV per Pd atom) and fcc Au."], "caution": "Some of these results are doubtful; see the notes after them.", "values": {"formation_energy_eV_per_atom": -0.651, "energy_above_hull_meV_per_atom": 42, "cohesive_energy_eV_per_atom": 3.55, "band_gap_eV": 0.0, "states_at_fermi_level_per_eV_per_atom": 0.48, "unenhanced_sommerfeld_coefficient_mJ_per_K2_per_mol_of_atoms": 1.12, "density_g_per_cm3": 7.93, "volume_Å3_per_atom": 30.25, "magnetic_order": "none", "formation_energy_with_spin_orbit_eV_per_atom": -0.64, "band_gap_with_spin_orbit_eV": 0.0, "states_at_fermi_level_with_spin_orbit_per_eV_per_atom": 0.49, "dimensions_of_bonding": 3, "is_polar": false, "nearest_neighbours_Å": {"Ba–Au": 3.4, "Ba–Pd": 3.4}, "neighbours": {"Ba": "4 Pd at 3.40 Å, 4 Au at 3.40 Å and 6 Ba (4 at 3.91 and 2 at 3.95 Å)", "Pd": "8 Ba at 3.40 Å [cube]", "Au": "8 Ba at 3.40 Å [cube]"}, "shortest_distances_of_other_pairs_Å": {"Pd–Au": 3.91, "Pd–Pd": 3.95, "Au–Au": 3.95}, "lowest_mixture_of_other_formulas": [{"formula": "BaAu", "space_group": "Pnma", "share_of_atoms": 0.5, "formation_energy_eV_per_atom": -0.789, "structure_is_from": "the Materials Project"}, {"formula": "BaPd", "space_group": "P6_3/mmc", "share_of_atoms": 0.5, "formation_energy_eV_per_atom": -0.589, "structure_is_from": "the Materials Project"}], "energy_above_that_mixture_meV_per_atom": 38}, "structure": {"cell": {"a": 5.532, "c": 3.954}, "sites": [["Ba", "2e", 0, 0.5, 0.5], ["Pd", "1a", 0, 0, 0], ["Au", "1c", 0.5, 0.5, 0]], "relaxed_in": "r²SCAN", "before_relaxation": {"source": "a calculated one from the Alexandria database", "space_group": "P4/mmm", "cell": {"a": 5.592, "c": 4.012}, "sites": [["Ba", "2e", 0, 0.5, 0.5], ["Pd", "1a", 0, 0, 0], ["Au", "1c", 0.5, 0.5, 0]]}}, "notes_on_the_results": {"notes": ["The crystal lies 42 meV per atom above another structure of this formula, one from OQMD in space group P2_1/m. That structure has a formation energy of −0.693 eV per atom and 32.3 Å³ per atom, and is listed with 8 atoms in its primitive cell. On its own mesh of k-points, that structure's gap is zero in r²SCAN.", "No lower state came from starting with parallel spins."]}, "run_times": {"relaxation_and_ground_state": ["The learned potential PET-MAD, first guess at the structure, which DFT may not use (4 atoms): 11 s on 4 vCPUs (Intel Xeon).", "Our DFT code, r²SCAN single point, 4 runs (4 atoms): from 6 s (300 k-points, light settings) to 17 s (300 k-points, spin-polarised, light settings) on 4 vCPUs (Intel Xeon), summing to 46 s.", "Our DFT code, r²SCAN relaxation (4 atoms, 300 k-points, 4 steps): 18 s on 4 vCPUs (Intel Xeon).", "Our DFT code, r²SCAN relaxation (4 atoms, 1,764 k-points, 4 steps): 9 s on 16 vCPUs (Intel Xeon).", "Our DFT code, r²SCAN single point with band energies (4 atoms, 350 k-points, bands at 194 k-points): 16 s on 4 vCPUs (Intel Xeon).", "Our DFT code, r²SCAN single point with density of states (4 atoms, 1,458 k-points): 46 s on 4 vCPUs (Intel Xeon).", "Our DFT code, r²SCAN+SOC single point with density of states (4 atoms, 1,458 k-points): 19 s on 16 vCPUs (Intel Xeon).", "Together these used 17 vCPU-minutes."]}}